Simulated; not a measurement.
{"formula": "Ni4PdCu4", "space_group": "I4/mmm", "property": "magnetocrystalline anisotropy and orbital moments", "method": {"name": "r²SCAN with spin–orbit coupling, in the projected form, by second variation, summed by tetrahedra, without the spins' canting", "program": "dft", "known_error": "On 20 ferromagnetic metals in our tests, given their measured structures and orders, it had the measured easy direction for 16 and the anisotropy constant within a factor of two for 10, but another order can reverse its sign. r²SCAN has no unique form for spins that can tilt. On 60 random magnets with small cells, in the DFT code but with smearing, older PAW data and coarser k-meshes, the spin–orbit part in its multicollinear form, which we trust less, differed from the projected form's by a median of 21%, and had the other sign for 6."}, "notes": ["The anisotropy is for 0 K, and includes the dipolar energy. We haven't tested the orbital moments against measurements.", "The remaining notes are on the crystal's structure and ground state.", "r²SCAN can give a metal moments that are too large, or that the real one lacks, and can choose the wrong order."], "caution": "The crystal's structure or ground state is in some doubt; see the notes after the results.", "structure": {"cell": {"a": 7.579, "c": 3.587}, "sites": [["Ni", "8i", 0.3437, 0, 0], ["Pd", "2a", 0, 0, 0], ["Cu", "8h", 0.3286, 0.3286, 0]], "relaxed_in": "r²SCAN", "starting_structure": "a calculated one from the Alexandria database"}, "values": {"anisotropy_constant_MJ_per_m3": 0.25, "anisotropy_energy_meV_per_magnetic_atom": 0.041, "easy_axis": "[1 −1 0]", "hard_axis": "[110]", "direction_is_clear_of_the_k_point_error": true, "orbital_moments_μB": {"spins along [1 −1 0]": {"Ni": 0.049}, "spins along c": {"Ni": 0.048}}}, "ground_state": {"method": "r²SCAN", "program": "dft", "energy_above_hull_meV_per_atom": 78, "magnetic_order": "antiferromagnetic", "kind_of_order_is_decided_in_this_method": false}, "notes_on_the_results": {"notes": ["In the calculated order, spins are parallel out to 3.59 Å, and opposed in half of the Ni–Ni pairs at 3.68 Å and in none at 4.30 Å. The real crystal's pattern can be another.", "Spin–orbit coupling is added to the collinear state by second variation. In r²SCAN the spin moments within atomic spheres are Ni ±0.60 μB.", "The easiest direction is [1 −1 0]. Spins along c cost 0.041 meV per magnetic atom more, and along [110], the hardest, 0.079. The barrier between the first two is K = 0.255 MJ/m³, to within about 0.031 from the k-points and how they are summed. The order has less symmetry than the crystal, and this is for the domain whose spins are reversed by the shortest step along [1 −1 1] and kept by that along [111].", "In meV per magnetic atom, the energy along c less that along [1 −1 0] is made of +0.0364 from spin–orbit coupling in second variation with smearing, +0.0100 from removing the smearing and −0.0055 from the dipolar fields between the atoms (without a sample's shape). Half the change in each element's spin–orbit energy is Ni +0.0327, Pd −0.0106, Cu +0.0128. That splits what two elements cause together equally between them, and would add up to the first part if second order were exact.", "Orbital moments are means over a site's atoms, projected on orthogonalised (Löwdin) atomic orbitals, in second variation, and positive where parallel to the atom's spin.", "The dipolar part is summed over the spin density of the run without spin–orbit coupling. It leaves out each atom's field on itself, taking an atom to be all the points that lie nearest to it. With touching spheres as the atoms, it would be −0.005 meV per magnetic atom, in place of −0.006.", "In its projected form, r²SCAN sees the spin density only along the direction that is being tested, so a tilt of the spins away from that direction has no exchange field. Symmetry lets the spins cant when they lie along some of these directions. The projected form leaves out the energy of that canting, which can exceed the whole anisotropy, and reverse its sign.", "The finest k-mesh has 1,536 points. The directions' energies are summed on it by tetrahedra, which have no smearing but converge more slowly with the k-mesh. The density, the spin and orbital moments and the elements' shares have a Gaussian smearing of 0.1 eV. The PAW data and the cutoff, of 528 eV, are the defaults of the DFT code.", "The remaining notes are on the crystal's structure and ground state.", "The magnetic order is undecided, since the lowest states are too close to rank with confidence."]}, "run_times": {"this_property": ["r²SCAN single point (18 atoms, 192 k-points, spin-polarised): 49 s on 8 vCPUs (Intel Xeon).", "NumPy and SciPy, dipolar sum over the spin density: 10 s on 8 vCPUs (Intel Xeon).", "r²SCAN single point with force-theorem magnetic anisotropy, continued from the converged state, 2 runs (18 atoms, 192 k-points, spin-polarised): 3.1 min and 10 min (1,536-point k-mesh for the non-self-consistent bands) on 8 vCPUs (Intel Xeon).", "Together these used 1.9 vCPU-hours."]}}